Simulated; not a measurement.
{"formula": "CdS", "space_group": "F-43m", "property": "a dopant's or impurity's charge states, levels and formation energy", "of": {"defect": "Fe on Cd's site"}, "series": ["Guests on Cd's site in CdS (F-43m)", "Fe on Cd's site in different crystals"], "results": {"r²SCAN": {"method": {"name": "r²SCAN supercell at one k-point, searched from several starting structures in PBEsol, corrected for its size, and set against HSE06's band edges, with the energies of the states that are stable or nearly so from a larger supercell of 128 atoms", "program": "VASP 6.6.1 for the supercells and the alignment of the band edges, and our DFT code for the host's permittivities, gap in HSE06 and competing phases, with our own scripts for the search, the relaxations and the size correction", "known_error": "As it's run here, against 45 measured levels of 3d metals on a site (19 in Si or Ge), this method was 0.21 eV off on average, or 17% of the gap (101% at worst), and mostly too high, where guessing mid-gap is 24% off. Any that it didn't find in the gap (8) count as at its edge. That missed our pass mark, since it often mistook the change from one guest to another. As it's run here, 30 levels of 3d metals were 0.19 eV from measured ones on average, or 22% of their mean depth, and mostly too high. Any that it didn't find in the gap (1) count as at its edge. The tests of the method as it's run here weren't blind: the calculation, and our rules for which values count, were refined after results on those cases had been seen, though nothing was fitted to them. With earlier builds and no larger supercell, a blind test passed our mark on 28 levels of Ti to Cu, nearly all in tetrahedral semiconductors, whose depths were 0.18 eV from measured ones on average (21% of the mean depth), though both in gaps of over 3.5 eV were 0.8 eV too high. Formation energies were checked only for 8 interstitial 3d metals in Si, and were 0.43 eV (16%) from measured ones on average, and mostly too low.", "formation_energies": "They are VASP's, all raised by 0.01 eV, which is our DFT code's difference from it on single points at a charge of +1, each with its own elements. That is because VASP's PAW files here are lighter."}, "values": {"host_band_gap_in_HSE06_eV": 2.11, "stable_charges": [1, 0], "transition_levels": [{"charges": "+1/0", "above_valence_band_eV": 1.19, "below_conduction_band_eV": 0.92}], "formation_energy_with_fermi_level_at_valence_band_top_eV": {"+1": -0.87, "0": 0.32, "-1": 3.08}, "formation_energy_with_fermi_level_in_mid_gap_eV": 0.18, "growth_for_these_energies": {"favours_the_defect": "most", "chemical_potentials_from_elements_at_0_K_eV": {"Fe": 0.0, "Cd": -0.5}, "in_equilibrium_with": ["solid FeS from the Materials Project"]}, "unpaired_electrons": {"+1": 5, "0": 4}}, "bader_charges": {"method": "Bader's partition of r²SCAN's density in our DFT code, on VASP's structures and spins, in units of e. They are usually much smaller than formal charges.", "by_the_cell's_charge": {"+1": {"guest": 1.3, "atom_that_it_replaces": 0.94, "nearest_neighbours": [{"element": "S", "count": 4, "mean_charge": -0.93, "in_the_perfect_crystal": -0.94}]}, "0": {"guest": 1.11, "atom_that_it_replaces": 0.94, "nearest_neighbours": [{"element": "S", "count": 4, "mean_charge": -0.98, "in_the_perfect_crystal": -0.94}]}}}, "second_code": {"method": "Our DFT code repeated the stable states in r²SCAN as single points on VASP's structures and spins, with its own PAW files and its own energies of the elements. It then searched each for a lower electronic state, with the spin free and the atoms held. The structures, the band edges, any change in a larger supercell and any hydrogen-like estimate are taken from the first calculation, so those aren't checked.", "levels_above_valence_band": {"(+1/0)": {"VASP_eV": 1.19, "dft_eV": 1.2, "difference_as_percent_of_the_gap": 0.3}}, "formation_energy_from_the_elements_in_mid_gap": {"VASP_eV": 0.67, "dft_eV": 0.68, "difference_as_percent": 1.5}, "search_by_charge": {"+1": "It found no state more than 0.05 eV lower.", "0": "It found no state more than 0.05 eV lower."}}}, "HSE06": {"method": {"name": "HSE06 supercell at one k-point, with the atoms relaxed from where r²SCAN left them after a search in PBEsol, and corrected for its size, with r²SCAN's changes of energy in a larger supercell of 128 atoms", "program": "Our DFT code, after the semilocal runs in VASP 6.6.1, with our own scripts for the search, the relaxations and the size correction", "known_error": "As it's run here, against 45 measured levels of 3d metals on a site (19 in Si or Ge), this method was 0.18 eV off on average, or 16% of the gap (101% at worst), where guessing mid-gap is 24% off. Any that it didn't find in the gap (7) count as at its edge. That missed our pass mark, since it often mistook the change from one guest to another. As it's run here, 30 levels of 3d metals were 0.18 eV from measured ones on average, or 21% of their mean depth. Any that it didn't find in the gap (5) count as at its edge. The tests of the method as it's run here weren't blind: the calculation, and our rules for which values count, were refined after results on those cases had been seen, though nothing was fitted to them."}, "values": {"host_band_gap_eV": 2.11, "stable_charges": [1, 0], "transition_levels": [{"charges": "+1/0", "above_valence_band_eV": 0.74, "below_conduction_band_eV": 1.37}], "capture_of_a_carrier": {"charge_before": 1, "captures": "electron", "zero_phonon_line_eV": 1.37, "relaxation_energy_eV": 0.39, "mean_phonon_energy_meV": 32, "huang_rhys_factor": 12.1, "classical_barrier_to_nonradiative_capture_eV": 0.6, "emission_peak_if_radiative_eV": 0.97, "emission_width_at_300_K_eV": 0.36}}}, "DD-RSH-CAM": {"method": {"name": "DD-RSH-CAM supercell at one k-point, with the atoms relaxed from where r²SCAN left them after a search in PBEsol, and corrected for its size, with r²SCAN's changes of energy in a larger supercell of 128 atoms", "program": "Our DFT code, after the semilocal runs in VASP 6.6.1, with our own scripts for the search, the relaxations and the size correction", "known_error": "As it's run here, against 42 measured levels of 3d metals on a site (19 in Si or Ge), this method was 0.23 eV off on average, or 19% of the gap (89% at worst), where guessing mid-gap is 24% off. Any that it didn't find in the gap (7) count as at its edge. That missed our pass mark, since it often mistook the change from one guest to another. It gave no value for 3 more. As it's run here, 27 levels of 3d metals were 0.44 eV from measured ones on average, or 51% of their mean depth. We count that as a miss. Any that it didn't find in the gap (7) count as at its edge. It gave no value for 3 more, which may be the harder ones. The tests of the method as it's run here weren't blind: the calculation, and our rules for which values count, were refined after results on those cases had been seen, though nothing was fitted to them."}, "values": {"host_band_gap_eV": 2.68, "stable_charges": [1, 0], "transition_levels": [{"charges": "+1/0", "above_valence_band_eV": 1.14, "below_conduction_band_eV": 1.54}]}}}, "formation_energy_from_the_elements_in_mid_gap": {"about": "The guest comes from its element at 0 K, and any atom that it replaces returns to its own, so no compound limits their chemical potentials. The Fermi level is in the middle of HSE06's gap, and each method has its own lowest charge there. The elements have r²SCAN's structures and magnetic orders in each method, but for weak moments and moves worth under 0.05 eV, and any change that r²SCAN found in a larger supercell is added in each. Unless it's noted otherwise, the r²SCAN and rev-vdW-DF2 values are VASP's, shifted by our DFT code's difference from it on single points in r²SCAN. The HSE06 value comes from the same code and supercells as its levels, with no dispersion forces. The rev-vdW-DF2 value comes from single points in VASP on r²SCAN's structures and spins, at each charge within 0.5 eV of the lowest in r²SCAN. HSE06's and rev-vdW-DF2's formation energies haven't been checked against measurements. The charge in mid-gap is +1 in r²SCAN, 0 in HSE06, +1 in rev-vdW-DF2. HSE06's value rests on elemental Fe, and a hybrid is poorly suited to a magnetic metal.", "r²SCAN": {"program": "VASP, shifted towards our DFT code", "charge": 1, "energy_eV": 0.68}, "HSE06": {"program": "our DFT code", "charge": 0, "energy_eV": -0.08, "by_charge_with_fermi_level_at_valence_band_top_eV": {"+1": -0.82, "0": -0.08}}, "rev-vdW-DF2": {"program": "VASP, shifted towards our DFT code", "charge": 1, "energy_eV": 0.93}, "agreement": {"on_the_sign": "too near zero to tell", "spread_eV": 1.01, "spread_as_percent_of_the_mean_size": 179}}, "explaining_quantities": {"about": "These are for the first supercell, and the charges that came out stable, except those whose energy is only an estimate. Each functional relaxes from the last one's structure, and stops once it's predicted to gain under 8 meV more (16 in r²SCAN, after its first step), so distances may be a few hundredths of an Å off its own minimum, or still the last one's. One k-point can split bonds that should be equal, by as much as 6% for a soft centre in a narrow gap, and so a splitting of that size doesn't show a real distortion. A guest's move off its site may be false too. Orbitals are Kohn–Sham ones at the supercell's one k-point, which misses the band edges, and count from that functional's own valence-band top with no correction for the cell's charge, so they aren't transition levels. The nearest atoms needn't all be bonded.", "host_band_edges_on_r²SCAN's_structure_with_the_mean_potentials_aligned": {"r²SCAN": {"valence_band_top_eV": 0.0, "conduction_band_bottom_eV": 1.53}, "HSE06": {"valence_band_top_eV": -0.39, "conduction_band_bottom_eV": 1.72}}, "host_static_permittivity_in_r²SCAN_principal_values": [9.1, 9.1, 9.1], "r²SCAN": {"moments_and_shares": "within VASP's atomic spheres", "nearest_atoms_of_the_replaced_atom_Å": {"S": [2.54, 2.54, 2.55, 2.55]}, "by_charge": {"+1": {"no_atom_moved_in_this_functional": true, "nearest_atoms_Å": {"S": [2.3, 2.3, 2.31, 2.31]}, "guest_off_its_site_Å": 0.02, "largest_move_of_a_host_atom_Å": 0.26, "the_cell's_moment_μB": 5, "moment_on_the_guest_μB": 3.76, "highest_filled_orbital": {"eV": -0.1, "percent_on_the_guest": 2}, "lowest_empty_orbital": {"eV": 0.99, "percent_on_the_guest": 88}}, "0": {"nearest_atoms_Å": {"S": [2.37, 2.37, 2.37, 2.38]}, "guest_off_its_site_Å": 0.04, "largest_move_of_a_host_atom_Å": 0.19, "the_cell's_moment_μB": 4, "moment_on_the_guest_μB": 3.46, "highest_filled_orbital": {"eV": 1.19, "percent_on_the_guest": 91}, "lowest_empty_orbital": {"eV": 2.04, "percent_on_the_guest": 92}}}}, "HSE06": {"moments_and_shares": "Hirshfeld's and Voronoi's, in our DFT code", "nearest_atoms_of_the_replaced_atom_Å": {"S": [2.54, 2.54, 2.55, 2.55]}, "by_charge": {"+1": {"nearest_atoms_Å": {"S": [2.33, 2.33, 2.34, 2.34]}, "guest_off_its_site_Å": 0.01, "largest_move_of_a_host_atom_Å": 0.22, "the_cell's_moment_μB": 5, "moment_on_the_guest_μB": 4.01, "highest_filled_orbital": {"eV": -0.14, "percent_on_the_guest": 1}, "lowest_empty_orbital": {"eV": 2.05, "percent_on_the_guest": 77}}, "0": {"nearest_atoms_Å": {"S": [2.41, 2.41, 2.41, 2.42]}, "guest_off_its_site_Å": 0.03, "largest_move_of_a_host_atom_Å": 0.14, "the_cell's_moment_μB": 4, "moment_on_the_guest_μB": 3.64, "highest_filled_orbital": {"eV": 0.09, "percent_on_the_guest": 65}, "lowest_empty_orbital": {"eV": 3.02, "percent_on_the_guest": 3}}}}, "DD-RSH-CAM": {"moments_and_shares": "Hirshfeld's and Voronoi's, in our DFT code", "nearest_atoms_of_the_replaced_atom_Å": {"S": [2.54, 2.54, 2.55, 2.55]}, "by_charge": {"+1": {"nearest_atoms_Å": {"S": [2.35, 2.36, 2.36, 2.36]}, "guest_off_its_site_Å": 0.01, "largest_move_of_a_host_atom_Å": 0.19, "the_cell's_moment_μB": 5, "moment_on_the_guest_μB": 4.36, "highest_filled_orbital": {"eV": -0.16, "percent_on_the_guest": 0}, "lowest_empty_orbital": {"eV": 3.33, "percent_on_the_guest": 44}}, "0": {"nearest_atoms_Å": {"S": [2.45, 2.45, 2.45, 2.45]}, "guest_off_its_site_Å": 0.03, "largest_move_of_a_host_atom_Å": 0.11, "the_cell's_moment_μB": 4, "moment_on_the_guest_μB": 3.8, "highest_filled_orbital": {"eV": -0.1, "percent_on_the_guest": 1}, "lowest_empty_orbital": {"eV": 3.65, "percent_on_the_guest": 1}}}}}, "structure": {"host": {"relaxed_in": "r²SCAN", "relaxed_by": "our DFT code", "cell": {"a": 5.878}, "sites": [["Cd", "4a", 0, 0, 0], ["S", "4c", 0.25, 0.25, 0.25]], "starting_structure": "a measured one from the Crystallography Open Database"}, "defect_in_r²SCAN": {"supercell_vectors_Å": [[-8.816, 0.0, 8.816], [0.0, 8.816, 8.816], [-8.816, 8.816, 0.0]], "the_16_nearest_atoms_from_the_guest_by_charge_Å": {"+1": [["S", -1.32, 1.34, -1.32], ["S", 1.32, 1.35, 1.32], ["S", 1.34, -1.32, -1.35], ["S", -1.34, -1.32, 1.34], ["Cd", 2.92, -2.9, 0.01], ["Cd", -2.93, -2.9, -0.02], ["Cd", 0.02, -2.9, 2.93], ["Cd", 2.92, 0.02, 2.92], ["Cd", -0.02, -2.9, -2.93], ["Cd", -2.92, 0.02, -2.93], ["Cd", -2.93, 0.05, 2.93], ["Cd", 2.92, 0.05, -2.93], ["Cd", 2.92, 2.96, -0.02], ["Cd", -2.93, 2.96, 0.02], ["Cd", -0.02, 2.95, 2.93], ["Cd", 0.01, 2.95, -2.94]], "0": [["S", 1.39, -1.35, -1.37], ["S", -1.4, -1.35, 1.37], ["S", -1.38, 1.38, -1.35], ["S", 1.37, 1.39, 1.35], ["Cd", -0.01, -2.88, 2.91], ["Cd", 0.0, -2.88, -2.91], ["Cd", 2.92, -2.89, 0.0], ["Cd", -2.92, -2.89, 0.0], ["Cd", 2.91, 0.05, 2.91], ["Cd", 2.91, 0.03, -2.92], ["Cd", -2.92, 0.03, 2.91], ["Cd", -2.92, 0.05, -2.91], ["Cd", 0.01, 2.94, 2.9], ["Cd", -0.02, 2.95, -2.9], ["Cd", 2.9, 2.95, 0.0], ["Cd", -2.91, 2.95, -0.01]]}}}, "notes": {"on all the methods": ["Charges from +4 to −2 were calculated, in a supercell of 54 atoms whose images lie 12.5 Å apart. There, at one mean-value k-point, away from Γ, VASP relaxed 43 defect structures with PBEsol, and then, with r²SCAN, the best at each charge that the defect held. A relaxation stops, often at its first step in the second functional, once it is predicted to gain under 4 meV more in the first or 8 meV in the second (16 after its first step), and that gain is counted. One that runs out of steps may have up to 50 meV left. The size correction (after Kumagai and Oba) uses a static permittivity of 9.1. Of the structures in PBEsol, 8 began from random distortions, at charges of +1 and 0. Where PBEsol left other forms near the best there, the lowest few were relaxed in r²SCAN too. That stage found no clearly lower state that is counted.", "An electron that might trap itself beside it wasn't sought.", "Only the nearest neighbours are listed, so longer bonds may be left out.", "Every value leaves out spin–orbit coupling, which in r²SCAN narrows the host's gap by 0.02 eV (1%).", "The host was relaxed with its symmetry kept. On a coarser k-mesh that both codes took, VASP's gap with the supercell's PAW files differs from our DFT code's in HSE06 by −0.006 eV (−0.3%), and in DD-RSH-CAM by +0.008 eV (+0.3%).", "DD-RSH-CAM's share of exact exchange comes from the electronic permittivity in r²SCAN, and wasn't made self-consistent. Fitted to the screening in the random-phase approximation on r²SCAN's bands, its inverse range is 1.23 Å⁻¹.", "The search can still miss a lower structure. In 91 settled defects of a random sample, twelve further random starting structures at each charge that they held lowered the least energy at some Fermi level by over 0.1 eV in 11, in r²SCAN's first supercell. The median of those falls was 0.4 eV (17% of the gap), and the largest 1.9 eV. Counting unstable charges too, 27 of 424 states fell by over 0.1 eV. This record's values include no such further random structures.", "To scale any error here, 0.1 eV is 4.7% of this crystal's gap in HSE06. The tests and other runs of ours that the methods' notes cite mostly used earlier builds of the programs."], "on r²SCAN": ["Aligned by the mean electrostatic potential, HSE06's valence-band top lies 0.39 eV below r²SCAN's, and its conduction-band bottom 0.19 eV above r²SCAN's, whose gap is 1.53 eV with the supercell's settings. Unless it is said below, a deep level stays put while those edges move, so its depth changes by that edge's shift.", "With r²SCAN, VASP also relaxed the states that are stable or nearly so in a larger supercell, of 128 atoms whose images lie 16.6 Å apart, and corrected them likewise. That changed their energies by −0.05 eV at +1 and −0.02 eV at 0. The results include those changes, while the structures and the relaxation that follows a capture are the first cell's. Any other charge takes the change of the nearest one that was repeated. Counting from the valence-band top, the first cell alone gave (+1/0) at 1.16 eV.", "At a charge of 0, with four unpaired electrons and 94% of the atoms' spin on one Fe, it has 4 S at 2.37 Å, where Cd had 4 S at 2.55 Å. At a charge of +1, with five unpaired electrons and 84% of the atoms' spin on one Fe, it has 4 S at 2.31 Å, where Cd had 4 S at 2.55 Å.", "The atoms then move, by 1.6 amu^½ Å in mass-weighted distance, and give 0.28 eV to phonons, so the emission peaks at 0.91 eV. Of that relaxation, 0.12 eV is the correction for the cell's size, mostly for the ions' polarisation beyond it. The motion and its forces are only those within the cell. By the forces that set off that motion, the phonons' mean energy is 33 meV, and so the Huang–Rhys factor is 8.4. That makes the band 0.23 eV wide at half its height in the cold, and 0.30 eV at 300 K. The two states' parabolas cross 0.73 eV up, which is the classical barrier to capture without light. Any error in HSE06's gap passes into these energies. Stiff modes rule the phonons' mean energy, so the Huang–Rhys factor is a lower bound. This isn't the light of a transition within Fe's own d or f shells, which wasn't calculated. In our tests of an earlier version of this method in GaN, emission peaks were 0.15 to 0.9 eV too low, or 4 to 26% of its gap.", "Where Fe has a partly filled d or f shell, its levels are less sure, since r²SCAN misplaces such a shell.", "No formation energy is given at a charge of +3 or −2, where the spin that lay lowest in PBEsol had some of its charge in a band, so that the one that was kept may be an excited state.", "With the Fermi level less than 0.87 eV above the valence-band top its energy is below zero, so it would form until it had pushed the Fermi level back.", "The chemical potentials rest on energies at 0 K in r²SCAN, by our DFT code, of the elements, the host and any competing phases, each relaxed within its symmetry and searched for lower magnetic states in small cells. Those phases were picked from lists of known and predicted crystals by earlier calculations and learned potentials' estimates, so one may have been missed. Unmeasured cells that seem to be only the host with a little of the guest weren't counted.", "The formation energy depends only on the difference between the two chemical potentials, and other pairs may give the same."], "on HSE06": ["Our DFT code then relaxed the perfect cell and seven of the defect's structures in HSE06, on the same lattice. The perfect cell's atoms hardly moved. The valence-band top is the perfect cell's highest level, moved by HSE06's step from its k-point to the true top, and the gap of 2.1 eV is HSE06's by our DFT code.", "At each structure's end our DFT code searched for a lower electronic state, with the net spin free. The atoms were held in that search, so it can miss a state that is lower only once they have moved. At a charge of −2 it found a state 2.46 eV lower, with a net moment of 4.0 μB, which isn't counted, since a carrier is in a band or a wide orbital there, which gains too much by exchange with itself in so small a cell.", "With r²SCAN, VASP also relaxed the states that are stable or nearly so in a larger supercell, of 128 atoms whose images lie 16.6 Å apart, and corrected them likewise. That changed their energies by −0.05 eV at +1 and −0.02 eV at 0. HSE06 wasn't run in that cell, and its energies at those charges are given the same changes. Any other charge takes the change of the nearest one that was repeated.", "As the Fermi level rises through the gap, the defect's charge goes from +1 to 0. (+1/0) lies 0.74 eV above the valence-band top and 1.37 eV below the conduction-band bottom. No negative state was found to be stable in the gap.", "At a charge of 0, with four unpaired electrons and 91% of the atoms' spin on one Fe, it has 4 S at 2.41 Å, where Cd had 4 S at 2.55 Å. At a charge of +1, with five unpaired electrons and 80% of the atoms' spin on one Fe, it has 4 S at 2.34 Å, where Cd had 4 S at 2.55 Å.", "In HSE06 some of the charge is in a band at a charge of +3 and −1, so those are left out.", "The defect's own relaxation in HSE06 gained 0.02 eV at +1, 0.03 eV at 0 and 0.14 eV at −2.", "At a charge of +1 the defect can capture an electron from the conduction-band bottom, which frees 1.37 eV. The atoms then move, by 2.0 amu^½ Å in mass-weighted distance, and give 0.39 eV to phonons, so the emission peaks at 0.97 eV. Of that relaxation, 0.13 eV is the correction for the cell's size, mostly for the ions' polarisation beyond it. The motion and its forces are only those within the cell. By the forces that set off that motion, the phonons' mean energy is 32 meV, and so the Huang–Rhys factor is 12. That makes the band 0.27 eV wide at half its height in the cold, and 0.36 eV at 300 K. The two states' parabolas cross 0.60 eV up, which is the classical barrier to capture without light. Any error in HSE06's gap passes into these energies. Stiff modes rule the phonons' mean energy, so the Huang–Rhys factor is a lower bound. This isn't the light of a transition within Fe's own d or f shells, which wasn't calculated. This hybrid's light, as it's calculated here, wasn't checked against measurement.", "Where Fe has a partly filled d or f shell, its levels are less sure, since its starting structures and spins come from semilocal functionals, and a hybrid too can misplace such a shell."], "on DD-RSH-CAM": ["Our DFT code then relaxed the perfect cell and seven of the defect's structures in DD-RSH-CAM, on the same lattice. The perfect cell's atoms hardly moved. The valence-band top is the perfect cell's highest level, moved by DD-RSH-CAM's step from its k-point to the true top, and the gap of 2.7 eV is DD-RSH-CAM's by our DFT code. DD-RSH-CAM's share of exact exchange falls from 100% at short range to 18% at long range, which is the inverse of the crystal's electronic permittivity, and is half way between at 0.4 Å.", "At each structure's end our DFT code searched for a lower electronic state, with the net spin free. The atoms were held in that search, so it can miss a state that is lower only once they have moved. For the states that count it found none more than 0.03 eV lower.", "With r²SCAN, VASP also relaxed the states that are stable or nearly so in a larger supercell, of 128 atoms whose images lie 16.6 Å apart, and corrected them likewise. That changed their energies by −0.05 eV at +1 and −0.02 eV at 0. DD-RSH-CAM wasn't run in that cell, and its energies at those charges are given the same changes. Any other charge takes the change of the nearest one that was repeated.", "No negative state was found to be stable in the gap.", "That puts (+1/0) 0.92 eV below HSE06's conduction-band bottom.", "At a charge of 0, with four unpaired electrons and 95% of the atoms' spin on one Fe, it has 4 S at 2.45 Å, where Cd had 4 S at 2.55 Å. At a charge of +1, with five unpaired electrons and 87% of the atoms' spin on one Fe, it has 4 S at 2.36 Å, where Cd had 4 S at 2.55 Å.", "In DD-RSH-CAM some of the charge is in a band at a charge of +3, −1 and −2, so those are left out.", "The defect's own relaxation in DD-RSH-CAM gained 0.04 eV at +1 and 0.08 eV at 0.", "The atoms then move, by 2.0 amu^½ Å in mass-weighted distance, and give 0.44 eV to phonons, so the emission peaks at 1.10 eV. Of that relaxation, 0.13 eV is the correction for the cell's size, mostly for the ions' polarisation beyond it. The motion and its forces are only those within the cell. By the forces that set off that motion, the phonons' mean energy is 34 meV, and so the Huang–Rhys factor is 13. That makes the band 0.29 eV wide at half its height in the cold, and 0.38 eV at 300 K. The two states' parabolas cross 0.68 eV up, which is the classical barrier to capture without light. Any error in DD-RSH-CAM's gap passes into these energies. Stiff modes rule the phonons' mean energy, so the Huang–Rhys factor is a lower bound. This isn't the light of a transition within Fe's own d or f shells, which wasn't calculated. This hybrid's light, as it's calculated here, wasn't checked against measurement.", "Where Fe has a partly filled d or f shell, its levels are less sure, since its starting structures and spins come from semilocal functionals, and a hybrid too can misplace such a shell."]}, "run_times": ["HSE06 single point, with a search for lower states, in our DFT code, 2 runs (54 atoms): 375 to 2,516 s each on 8 vCPUs (Intel Xeon).", "HSE06 relaxation, with a search for lower states, in our DFT code, 8 runs (54 atoms): 107 to 6,389 s each on 8 vCPUs (AMD EPYC, Intel Xeon).", "HSE06 band edges of the host in our DFT code (2 atoms): 9 s on 16 vCPUs (AMD EPYC).", "DD-RSH-CAM single point, with a search for lower states, in our DFT code, 2 runs (54 atoms): 1,341 to 4,814 s each on 8 vCPUs (Intel Xeon).", "DD-RSH-CAM relaxation, with a search for lower states, in our DFT code, 8 runs (54 atoms): 647 to 11,180 s each on 8 vCPUs (AMD EPYC, Intel Xeon).", "DD-RSH-CAM band edges of the host in our DFT code (2 atoms): 36 s on 16 vCPUs (Intel Xeon).", "HSE06 single point of a reference in our DFT code, 2 runs (1 to 2 atoms): 35 to 43 s each on 8 vCPUs (AMD EPYC).", "r²SCAN single point, with a search for lower states, in our DFT code, 3 runs (54 atoms): 211 to 401 s each on 8 vCPUs (Intel Xeon).", "r²SCAN single point of a reference in our DFT code, 2 runs (1 to 2 atoms): 4 s each on 8 vCPUs (AMD EPYC)."]}